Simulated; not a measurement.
{"formula": "Nd2CoPtO6", "space_group": "P2_1/c", "property": "magnetic ground state among collinear orders", "method": {"name": "r²SCAN+U (U = 2.3 eV on Co)", "program": "our DFT code", "known_error": "On oxides and halides with a U in our tests, it told rightly whether a magnet has a net moment or is an antiferromagnet in 158 of 184, missed measured ordered moments by 0.3 μB on average, and gave an order to 10 of 11 that really have none. Its competing phases and elements may have used one too. Put on one zero, their energies agreed within 0.13 meV per atom in nine of ten, but about one magnetic run in fifty ended in another state."}, "notes": ["The moments are spins alone, and a site's is that within a sphere whose radius is about 0.4 of its atom's shortest bond.", "The values with spin–orbit coupling rest on a further run, with no atom moved and the spins started along c. All the others leave it out. That run, and the one without it on the same k-points, are VASP's in r²SCAN+U, since our DFT code can't add it with our PAW files that hold 4f electrons in the core. VASP's hold them there too.", "Nd is calculated as trivalent, with its 4f electrons held in the core, so their moment and levels are left out. Its PAW file is pslibrary's, regenerated with an added f projector that was set by agreement with VASP.", "VASP's runs for spin–orbit coupling didn't start from the ground state's filling of the orbitals, and with a U they may have ended in others.", "In our tests on oxides, the gap in r²SCAN with a U missed measured ones by 0.5 eV on average, and was about as often too wide as too narrow.", "The ground state's values with spin–orbit coupling are our DFT code's without it, plus the changes that VASP finds in r²SCAN+U, since our DFT code can't add it with our PAW files that hold 4f electrons in the core."], "caution": "Some of these results are doubtful; see the notes after them.", "structure": {"cell": {"a": 5.44, "b": 5.801, "c": 9.505, "beta": 124.87}, "sites": [["Nd", "4e", 0.2695, 0.067, 0.7501], ["Co", "2a", 0, 0, 0], ["Pt", "2d", 0.5, 0, 0.5], ["O", "4e", 0.151, 0.0314, 0.2511], ["O", "4e", 0.2469, 0.6953, 0.0498], ["O", "4e", 0.363, 0.2047, 0.0524]], "relaxed_in": "r²SCAN+U (U = 2.3 eV on Co)", "starting_structure": "a calculated one from the Open Quantum Materials Database"}, "values": {"magnetic_order_without_4f_moments": "antiferromagnetic", "kind_of_order_is_decided_in_this_method": true, "net_moment_without_4f_moments_μB_per_formula_unit": 0.0, "site_moments_without_4f_moments_μB": {"Co": [2.55, -2.55]}, "with_spin_orbit": {"sizes_of_spin_moments_without_4f_moments_μB": {"Co": 2.57}}, "without_it_on_the_same_k_points": {"sizes_of_spin_moments_without_4f_moments_μB": {"Co": 2.57}}, "list_of_orders": [{"order": "the ground state's order (spins opposed in all of the Co–Co pairs at 5.44 Å, half at 5.57 Å and none at 5.80 Å)", "energy_meV_per_magnetic_atom": -0.8}, {"order": "spins opposed in none of the Co–Co pairs at 5.44 Å, half at 5.57 Å and all at 5.80 Å", "energy_meV_per_magnetic_atom": -0.6}, {"order": "parallel spins", "energy_meV_per_magnetic_atom": 0}, {"order": "spins opposed in all of the Co–Co pairs at 5.44 Å, half at 5.57 Å and all at 5.80 Å", "energy_meV_per_magnetic_atom": 0.8}]}, "ground_state": {"method": "r²SCAN+U", "program": "our DFT code", "energy_above_hull_meV_per_atom": 0}, "notes_on_the_results": {"notes": ["By their coarse meshes of k-points, the list's energies can be several meV off.", "Spins are opposed in all of the Co–Co pairs at 5.44 Å and in half at 5.57 Å. The spins form alternating (100) layers, 4.5 Å apart.", "This is the lowest state found from nine collinear starts. The list's distances and energies, per Co, are from rougher runs with fewer k-points, on the structure relaxed from parallel spins. With the full k-points, and relaxed only where that promised a gain, this state lies 0.7 meV per Co below parallel spins. Relaxing this order promised next to no gain, so its structure is the one to which the parallel start relaxed. The list leaves out further states, from +1.2 up.", "The electrons with a U may settle in several states, and this is the lowest that a search found in this cell."]}}